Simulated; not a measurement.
{"formula": "HfIrAl", "space_group": "P-62m", "property": "optical response and colour of a metal", "method": {"name": "r²SCAN", "program": "dft", "known_error": "In our tests on 21 metals, its reflectance near 633 nm missed the measured one by 4 percentage points in the median, but by 19 to 28 in copper, TiN and AuAl₂, and in an earlier test by 38 in VN."}, "notes": ["The spectrum is that of independent particles, without local fields or spin–orbit coupling. The free electrons' damping isn't calculated, but taken as 0.1 eV. The transitions between bands are smeared by 0.1 eV, and their lifetimes, which would smooth peaks and dips, are left out.", "A reflectance is a flat surface's at normal incidence, and the colour is that of its mirror reflection in daylight. They and ε are means over polarisations. The film is free-standing and has that mean ε, and the sunlight is AM1.5G. The sphere is far smaller than the wavelength, and a value for a range is a mean over photon energy.", "The lowest plasmon is taken as the first energy at which ε₁ rises through zero with an ε₂ under 2, or under 5 if that zero is sharp. The strongest peak of energy loss can lie far higher. Over 8 eV ε₁ often grazes zero, so the plasmon can be many eV wide, and another zero could have counted. Its energy hasn't been tested against measurement."], "caution": "The crystal's structure or ground state is in some doubt; see the notes after the results.", "structure": {"cell": {"a": 7.129, "c": 3.478}, "sites": [["Hf", "3f", 0.4023, 0, 0], ["Ir", "1a", 0, 0, 0], ["Ir", "2d", "1/3", "2/3", 0.5], ["Al", "3g", 0.7406, 0, 0.5]], "relaxed_in": "r²SCAN", "starting_structure": "a calculated one from the Open Quantum Materials Database"}, "values": {"unscreened_plasma_energy_of_free_electrons_eV": 3.76, "least_unscreened_plasma_energy_over_polarisations_eV": 2.67, "polarisation_of_plasmon_and_onset": "along c", "lowest_plasmon_eV": 18.08, "interband_onset_eV": null, "reflectance_percent": {"450 nm": 51, "550 nm": 51, "633 nm": 46, "650 nm": 46}, "permittivity_at_633_nm": {"ε1": 12, "ε2": 18}, "interband_ε2": {"0.5 eV": 83, "0.75 eV": 41, "1 eV": 19, "1.25 eV": 13, "1.5 eV": 9.8, "2 eV": 18, "3 eV": 15, "5 eV": 12}, "colour_CIELAB": {"L*": 76, "a*": -4, "b*": -1, "C*": 4}, "sunlight_absorbed_by_an_opaque_piece_percent": 47, "daylight_through_a_10_nm_film_percent": 20, "width_of_hyperbolic_range_eV": 0.0, "absorption_of_a_small_sphere_in_water_um2_per_um3": {"400 to 700 nm": 11, "700 to 1350 nm": 7.1}, "mean_interband_ε2_from_800_to_2500_nm": 29}, "ground_state": {"method": "r²SCAN", "program": "dft", "energy_above_hull_meV_per_atom": 19, "magnetic_order": "none"}, "notes_on_the_results": {"notes": ["The free electrons' plasma energy is 3.76 eV (2.7 across c and 5.3 along c). The plasmon is given for light polarised along c, where the crystal conducts best. That polarisation's ε₁ first rises through zero at 1.52 eV, but with an ε₂ of 7.4 that is too damped to count as a plasmon. The lowest zero that is sharp, or has little loss, is the plasmon at 18.08 eV.", "Up to 8 eV, the mean ε₂ of the transitions between bands has a local peak of 24 at 2.4 eV. For light polarised along c, the ε₂ of the transitions between bands is already over 1 at 0.3 eV, the lowest energy that is looked at, so no onset is given. A clear window, in which it stays under 1 just above the plasmon, is looked for only where the plasmon lies under 5 eV.", "At 633 nm, depending on the polarisation, it reflects 47% across c and 44% along c, a contrast of 3 points.", "Between 0.5 and 5 eV, a small sphere of it in water absorbs with its most prominent peak at 1.46 eV, where its cross-section for each volume is 11 μm² per μm³ and ε is −3.0 + 8.0i for the polarisation that absorbs most. By 5 eV that cross-section has risen further, to 44. The sphere's plasmon needs ε₁ near −3.5 and a small ε₂.", "From 1.21 eV to 1.52 eV, ε₁ is negative for one polarisation and positive for another, and that is the widest of several such stretches. But to count as hyperbolic it has to be larger in size than ε₂ in both, and no such range is 0.05 eV wide. Within that stretch it comes nearest at 1.42 eV, where ε is 7.0 + 12i across c and −4.9 + 8.6i along c.", "The remaining notes are on the crystal's structure and ground state.", "The crystal lies 19 meV per atom above another structure of this formula, one from OQMD in space group Pnma."]}, "run_times": {"this_property": ["r²SCAN single point with independent-particle optics (9 atoms, 468 k-points, 148 bands, k·p interpolation between the k-points): 92 s on 4 vCPUs (Intel Xeon)."]}}